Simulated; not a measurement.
{"formula": "KLiCeBr5", "space_group": "C2/c", "property": "orbital make-up of the electronic states", "method": {"name": "r²SCAN+U (U = 1 eV on Ce), with Löwdin's projections of the states", "program": "dft", "known_error": "We haven't tested it with a U on an f shell, and without a U another choice of orbitals often changes a share by 10 to 60% of itself, and typically moves a centre by 0.1 eV, or by 0.3 for an early metal's d and 0.7 for a metal's p."}, "notes": ["The DFT code projects the states on free atoms' orbitals, made orthogonal by Löwdin's method, and our own script averages over energy, so counts and shares are approximate.", "A shell's centre is the mean energy of the middle 80% of its filled states, over all its element's atoms, and its marks are the means around their 10% and 90% points. Its count includes its share of the bonds, so a formally empty shell has one too.", "Energies are from the valence-band top, and states are counted down to −12 eV, or −17 for K 3p, Ce 5d and Br 4p. A shell may have gaps between its marks, so its centre is a mean and needn't be a level. Weight in a distant band can pull a mark far out, and the centre too.", "The U lowers the filled states of the shell that it acts on and raises the empty ones, so these figures depend on its size.", "The shares of the highest filled and the lowest empty state are means over any states that are degenerate with them. Those within 0.3 eV can differ, since a flatter band nearby can outweigh that state.", "The rest of the states lies in shells that aren't named, such as most elements' outer s, or in no orbital, as between the atoms. Most metals' empty p shells aren't projected on, so their neighbours' counts and shares take in part of that weight.", "The d shell of Ce is wide enough to take in part of the neighbours' states, so its weight in the filled states can be too high.", "These states are calculated without spin–orbit coupling, which would split Br 4p and Ce 4f.", "The remaining notes are on the crystal's structure and ground state.", "In our tests on UO₂, CeO₂ and CeF₃, the gap in r²SCAN+U was about 1 to 3 eV too narrow (against the measured gaps in Chen and Kaltsoyannis, J. Phys. Chem. C 126, 11426, 2022; Lukens et al., Chemical Science, 2023; and Itoh et al., Journal of Luminescence, 2009).", "r²SCAN+U can choose the wrong magnetic order, or give one to a crystal that really has none."], "caution": "The crystal's structure or ground state is in some doubt; see the notes after the results.", "values": {"filled_shells": {"K 3p": {"electrons_per_atom": 6.0, "centre_eV": -13.09, "lower_mark_eV": -13.2, "upper_mark_eV": -13.0}, "Ce 5d": {"electrons_per_atom": 1.6, "centre_eV": null, "lower_mark_eV": null, "upper_mark_eV": -2.0}, "Ce 4f": {"electrons_per_atom": 1.2, "centre_eV": -0.13, "lower_mark_eV": -1.8, "upper_mark_eV": 0.0}, "Br 4p": {"electrons_per_atom": 5.5, "centre_eV": -2.17, "lower_mark_eV": -3.1, "upper_mark_eV": -1.5}}, "shares_within_0.3_eV_of_the_valence_band_top_percent": {"Ce 4f": 100}, "shares_within_0.3_eV_of_the_conduction_band_bottom_percent": {"Ce 4f": 96, "Br 4p": 3, "the rest": 1}, "shares_of_the_highest_filled_state_percent": {"Ce 4f": 100}, "shares_of_the_lowest_empty_state_percent": {"Ce 4f": 96, "Br 4p": 2, "Ce 5d": 1, "the rest": 1}}, "structure": {"cell": {"a": 9.283, "b": 12.752, "c": 10.605, "beta": 112.54}, "sites": [["K", "4e", 0, 0.3622, 0.25], ["Li", "4e", 0, 0.6893, 0.25], ["Ce", "4a", 0, 0, 0], ["Br", "4e", 0, 0.0995, 0.25], ["Br", "8f", 0.1287, 0.199, 0.6278], ["Br", "8f", 0.1806, 0.4309, 0.9381]], "relaxed_in": "r²SCAN+U (U = 1 eV on Ce)", "starting_structure": "a calculated one from the Alexandria database"}, "ground_state": {"method": "r²SCAN+U", "program": "dft", "energy_above_hull_meV_per_atom": 43, "magnetic_order": "antiferromagnetic", "kind_of_order_is_decided_in_this_method": false}, "notes_on_the_results": {"notes": ["Part of Ce 5d lies far down, among the s bands, which pull its lower mark down to −13.8 eV, and can pull its centre too, which comes out at −3.82 eV, so neither is given as a value.", "The highest energy at which K 3p holds most of the states is −13.01 eV, and the next band begins 9.25 eV above that.", "The remaining notes are on the crystal's structure and ground state.", "The magnetic order is undecided, since the lowest states are too close to rank with confidence.", "The electrons with a U may settle in several states, and this is the lowest that a search found in this cell."]}, "run_times": {"this_property": ["r²SCAN+U single point with density of states (16 atoms, 48 k-points, 384-point k-mesh for the density of states, spin-polarised): 4.3 min on 16 vCPUs (Intel Xeon)."]}}